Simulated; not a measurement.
{"formula": "TlSeO4", "space_group": "R-3", "property": "spin–orbit splittings at the band edges", "method": {"name": "r²SCAN with spin–orbit coupling", "program": "dft", "known_error": "In our tests on 11 semiconductors with no atom heavier than tellurium, r²SCAN's split-off energies were typically 5% under the measured ones (in Carrier and Wei, arXiv:cond-mat/0403409), while its gaps are usually too narrow, and its spin splittings have had only one test against measurement (Sakano et al., arXiv:1205.3005)."}, "notes": ["The bands, and so the gap, were made self-consistent with spin–orbit coupling, with no atom moved.", "The crystal has an inversion, which with time reversal keeps every level twofold, so no band's spins are split.", "Coordinates of k are in the reciprocal axes of the conventional cell.", "The remaining notes are on the crystal's structure and ground state.", "The gap in r²SCAN is typically 20 to 30% too narrow, by our tests."], "structure": {"cell": {"a": 5.137, "c": 25.231}, "sites": [["Tl", "3a", 0, 0, 0], ["Tl", "3b", 0, 0, 0.5], ["Se", "6c", 0, 0, 0.2421], ["O", "6c", 0, 0, 0.3063], ["O", "18f", 0.0028, 0.3065, 0.7798]], "relaxed_in": "r²SCAN", "starting_structure": "a guess, made by putting other elements into another crystal's structure, and relaxing or resizing it with learned potentials"}, "values": {"r²SCAN_gap_without_the_coupling_eV": 2.35, "r²SCAN_gap_with_the_coupling_eV": 2.35, "valence_top_at": "near k = (0.19, 0.36, 0.08)", "conduction_bottom_at": "zone-boundary point k = (0, 0, 1.5)", "valence_spin_splitting_meV": 0, "valence_spin_splitting_coefficient_α_eV_Å": 0, "conduction_spin_splitting_meV": 0, "conduction_spin_splitting_coefficient_α_eV_Å": 0}, "ground_state": {"method": "r²SCAN", "program": "dft", "energy_above_hull_meV_per_atom": 0, "magnetic_order": "none"}, "notes_on_the_results": {"notes": ["Without the coupling, neither edge is a threefold level that lies clear of the other bands, so no split-off energy is given."]}, "run_times": {"this_property": ["r²SCAN+SOC single point with band energies (12 atoms, 49 k-points, with a search for the band edges over many further k-points): 12 s on 16 vCPUs (AMD EPYC)."]}}